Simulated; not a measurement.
{"formula": "RaHAt", "space_group": "P4/nmm", "property": "refractive index and optical absorption", "method": {"name": "r²SCAN+rVV10 by independent particles, moved to HSE06's gap, without excitons, local fields, phonons or spin–orbit coupling", "program": "dft", "known_error": "In our tests on 54 crystals with direct gaps over 1.2 eV, it missed the refractive index measured below the gap by 3% on average, while Abbe numbers were about a quarter too high, and absorption near the edge was often only half the measured."}, "notes": ["If p, d or f levels of At form a band edge, spin–orbit coupling mixes them, which can brighten a weak or forbidden transition, though not one that parity forbids, and can shrink the spread between polarisations.", "The onsets rest on HSE06's gap, which is too narrow in such halides, and leave out excitons, which lower a real edge and so take back part of that error. In our tests on five, that gap lay from 1.5 eV under the measured edge of absorption to 0.3 above it.", "The remaining notes are on the crystal's structure and ground state.", "Nearly all the compounds of At and Ra from which the hull is built are copies of like elements' compounds, so a missing competing phase is likelier than usual.", "Spin–orbit coupling, left out unless a result names it, is strong in At. In our r²SCAN tests it raised four astatides' formation energies by 0.2 eV per At atom, lowered KAtF₄'s by as much, and narrowed the astatides' gaps by up to 0.9 eV.", "The gap in r²SCAN+rVV10 is typically 20 to 30% too narrow, by our tests.", "With spin–orbit coupling a gap in r²SCAN+rVV10 is usually too narrow, so it needn't be nearer the real one than the gap without."], "caution": "Some of these results are doubtful; see the notes after them.", "values": {"refractive_index_at_long_wavelengths": 2.12, "electronic_permittivity": 4.51, "refractive_index_at_589_nm": 2.21, "refractive_index_at_589_nm_by_polarisation": {"across c": 2.2, "along c": 2.22}, "birefringence_at_long_wavelengths": 0.007, "birefringence_at_589_nm": 0.013, "abbe_number": 19, "onset_of_direct_absorption_at_1_per_μm_eV": 4.12, "onset_above_band_gap_eV": 0.46, "onset_of_direct_absorption_at_10_per_μm_eV": 4.72, "direct_absorption_at_589_nm_per_μm": 0, "efficiency_of_an_ideal_solar_cell_0.5_μm_thick_by_direct_absorption_percent": 0.0}, "structure": {"origin_choice": 2, "cell": {"a": 4.925, "c": 7.991}, "sites": [["Ra", "2c", 0.25, 0.25, 0.1682], ["H", "2a", 0.75, 0.25, 0], ["At", "2c", 0.25, 0.25, 0.6574]], "relaxed_in": "r²SCAN+rVV10", "starting_structure": "a guess, made by putting other elements into another crystal's structure, with its cell estimated from like compounds, by learned potentials and a fit to DFT's volumes"}, "ground_state": {"method": "r²SCAN+rVV10", "program": "dft", "energy_above_hull_meV_per_atom": 0, "magnetic_order": "none"}, "notes_on_the_results": {"notes": ["Every transition is moved up by 0.45 eV, which makes the least direct gap 3.67 eV, as in HSE06. That is also its band gap, to within 0.02 eV.", "The transition across r²SCAN+rVV10's least direct gap, at Z, is forbidden or nearly so: its Kane energy 2|p|²/m is under 0.01 eV. The first transition at that point whose mean Kane energy is 1 eV or more lies 0.38 eV higher.", "Direct absorption that is under 1 per μm, but can still matter in a thick piece, begins at the least direct gap of 3.67 eV.", "Some polarisation reaches 1 per μm at 4.06 eV, and at 4.38 eV all of them do, a spread of 0.32 eV. By axis, it is first reached at 4.38 eV across c and 4.06 eV along c.", "Up to 11 eV, the mean ε₂, smoothed by 0.1 eV, has a peak of 10 at 5.7 eV.", "Spin–orbit coupling, which is left out, narrows the least direct gap by 0.60 eV, and may move the onsets by as much. A solar cell's efficiency could be far from this one."]}, "run_times": {"this_property": ["HSE06 single point with band energies (6 atoms, 32 k-points, bands at 3 k-points): 23 s on 16 vCPUs (Intel Xeon).", "r²SCAN+rVV10 single point with independent-particle optics, 2 runs (6 atoms, 96 k-points): 36 s (1 k-point for the optics, 25 empty bands) and 4.3 min (45 empty bands, k·p interpolation between the k-points) on 4 vCPUs (Intel Xeon).", "Together these used 26 vCPU-minutes."]}}